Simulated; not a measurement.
{"formula": "C10H12CdN4O4", "space_group": "P-1", "property": "point defect", "of": {"defect": "N vacancy", "site": ["N", "2i", 0.2334, 0.1225, 0.2355]}, "method": {"name": "r²SCAN+rVV10 supercell at one k-point, searched from several starting structures in PBEsol, corrected for its size, and set against HSE06's band edges", "program": "VASP 6.6.1, with our DFT code for the band edges and the permittivity, and pydefect 0.10.1 for the correction", "known_error": "Seven anion vacancies' levels were 0.6 eV from measured ones on average; formation energies were 0.5 eV off for Schottky and Frenkel pairs, nearly all in halides, and a like calculation of neutral oxygen vacancies was 0.8 eV off."}, "notes": ["Charges from +3 to −3 were calculated, in a supercell of 93 atoms whose images lie 9.7 Å apart. There, at one mean-value k-point, away from Γ, VASP relaxed 14 defect structures with PBEsol, and then, with r²SCAN+rVV10, the best at each charge that the defect held. A relaxation stops, often at its first step in the second functional, once it is predicted to gain under 4 meV more in the first or 8 meV in the second, and that gain is counted. One that runs out of steps may have up to 50 meV left. The size correction (after Kumagai and Oba) uses a static permittivity of 3.1 to 4.7 by axis. Of two sites it is on the one that is lowest at a charge of +1, by 0.04 eV in PBEsol. Its other charges were started only there, and on another site its levels may differ.", "The remaining notes are on the crystal's structure and ground state.", "The gap in r²SCAN+rVV10 is typically 20 to 30% too narrow, by our tests."], "caution": "Some of these results are doubtful; see the notes after them.", "structure": {"cell": {"a": 5.011, "b": 6.731, "c": 10.36, "alpha": 74.21, "beta": 84.81, "gamma": 68.72}, "sites": [["Cd", "1a", 0, 0, 0], ["C", "2i", 0.0427, 0.0159, 0.4304], ["C", "2i", 0.0324, 0.0615, 0.669], ["C", "2i", 0.2157, 0.133, 0.3636], ["C", "2i", 0.3647, 0.319, 0.9058], ["C", "2i", 0.456, 0.4723, 0.7907], ["O", "2i", 0.133, 0.2934, 0.8931], ["O", "2i", 0.4786, 0.7725, 0.9891], ["N", "2i", 0.0842, 0.0047, 0.2141], ["N", "2i", 0.2334, 0.1225, 0.2355], ["H", "2i", 0.1632, 0.1607, 0.6626], ["H", "2i", 0.3289, 0.6403, 0.7959], ["H", "2i", 0.3246, 0.2211, 0.3983], ["H", "2i", 0.3483, 0.1813, 0.1542], ["H", "2i", 0.3183, 0.5534, 0.2013], ["H", "2i", 0.5922, 0.5469, 0.3049]], "relaxed_in": "r²SCAN+rVV10", "starting_structure": "a measured one from the Crystallography Open Database"}, "values": {"host_band_gap_eV": 4.93, "stable_charges": [1, 0, -1], "transition_levels": [{"charges": "+1/0", "above_valence_band_eV": 0.39, "below_conduction_band_eV": 4.55}, {"charges": "0/-1", "above_valence_band_eV": 2.52, "below_conduction_band_eV": 2.42}], "formation_energy_with_fermi_level_at_valence_band_top_eV": {"+1": 1.98, "0": 2.37, "-1": 4.88}, "formation_energy_with_fermi_level_in_mid_gap_eV": 2.37, "growth_for_these_energies": {"chemical_potentials_from_elements_at_0_K_eV": {"N": -0.32}, "in_equilibrium_with": ["the phases into which the crystal would decompose, in its place", "elemental C", "solid CdO from the Materials Project", "solid NH₃ from the Materials Project", "solid NH₄CH₂O₂N from the Materials Project", "solid Cd(OH)₂ from the Materials Project"]}, "unpaired_electrons": {"+1": 0, "0": 1, "-1": 0}, "capture_of_a_carrier": {"charge_before": -1, "captures": "hole", "zero_phonon_line_eV": 2.51, "relaxation_energy_eV": 0.74, "mean_phonon_energy_meV": 85, "huang_rhys_factor": null, "classical_barrier_to_nonradiative_capture_eV": 1.07, "emission_peak_if_radiative_eV": 1.78, "emission_width_at_300_K_eV": 0.61}}, "ground_state": {"method": "r²SCAN+rVV10", "program": "our DFT code", "energy_above_hull_meV_per_atom": 179, "magnetic_order": "none"}, "notes_on_the_results": {"notes": ["Aligned by the mean electrostatic potential, HSE06's valence-band top lies 0.38 eV below r²SCAN+rVV10's, and its conduction-band bottom 0.42 eV above r²SCAN+rVV10's, whose gap is 4.13 eV with the supercell's settings. Unless it is said below, a deep level stays put while those edges move, so its depth changes by that edge's shift.", "At a charge of +1, its nearest H (at first 1.05 Å away) moves about 0.6 Å outwards, and 4 atoms have between them formed 1 H–O bond of 1.01 Å and 1 C–N bond of 1.56 Å. At a charge of 0, with one unpaired electron and 69% of the atoms' spin on one N, one H atom nearby moves 1.4 Å, into the empty site, and then has 1 C at 1.09 Å, while one other H atom moves 0.9 Å. At a charge of −1, one H atom nearby moves 1.6 Å, into the empty site, and then has 1 C at 1.09 Å, while 2 other H atoms move 0.9 Å.", "By these energies the crystal can't form from H₂, N₂ and O₂ at 1000 K and 1 bar (−0.71 eV for H, −1.03 eV for N and −1.10 eV for O), so, of the growths that its competing phases allow, the one that needs the least of those gases is taken, whether or not it is the best. These energies put the crystal 179 meV per atom above its competing phases of other formulas, so it is taken as level with them, which narrows the chemical potentials' range or fixes them.", "At a charge of −1 the defect can capture a hole from the valence-band top, which frees 2.51 eV. The atoms then move, by 3.6 amu^½ Å in mass-weighted distance, and give 0.74 eV to phonons, so the emission peaks at 1.78 eV. Of that relaxation, 0.26 eV is the correction for the cell's size, mostly for the ions' polarisation beyond it. The motion and its forces are only those within the cell. By the forces that set off that motion, the phonons' mean energy is 85 meV, and so the Huang–Rhys factor is 8.7. That makes the band 0.59 eV wide at half its height in the cold, and 0.61 eV at 300 K. The two states' parabolas cross 1.1 eV up, which is the classical barrier to capture without light. Any error in HSE06's gap passes into these energies. Stiff modes rule the phonons' mean energy, and far softer ones the atoms' motion, so that Huang–Rhys factor can't be trusted. The hole is taken from its band's edge, though by this method it first traps itself in this crystal, by 0.65 eV, which would lower the zero-phonon line by as much. In our tests in GaN, this method's emission peaks were 0.15 to 0.9 eV too low.", "These numbers aren't settled, and are only for information. With the Fermi level at the valence-band top, the formation energy came out at 10.74 eV at a charge of −2.", "With the Fermi level at the valence-band top, the formation energy is 17.33 eV at a charge of −3. By these runs that charge is never stable, and in a larger cell the defect may not keep it.", "With the Fermi level less than 0.05 eV below the conduction-band bottom its energy is below zero, so it would form until it had pushed the Fermi level back. No growth is in equilibrium with so unstable a crystal. Its own atoms' chemical potentials are on average 0.18 eV higher than those that are used, and one element's may be many times that, which would shift the formation energies, but not the levels.", "By this method, the last hole at a charge of +1 is bound hardly more deeply, if at all, than one that traps itself in the perfect crystal, which gains 0.65 eV with its self-interaction avoided. So it may belong or pass to the host, and that charge may not be stable. Only the nearest neighbours are listed, so longer bonds may be left out. HSE06 often makes so wide a gap too narrow, by a few tenths of an eV or, in the widest, by over 2 eV, so levels may lie further from one edge or both than is given, and one just inside the true gap may be missed. The edges' error also passes into the formation energies of charged states, and of those with a shallow or localised carrier.", "The remaining notes are on the crystal's structure and ground state.", "Its volume ends 7% smaller and its cell's b ends 7% shorter than in the measured structure from which it began. The calculation leaves out thermal and zero-point expansion."]}, "run_times": {"this_property": ["Our DFT code, r²SCAN single point (31 atoms, 30 k-points): 12 s on 4 vCPUs (AMD EPYC).", "Our DFT code, r²SCAN single point (31 atoms, 144 k-points): 13 s on 16 vCPUs (AMD EPYC).", "Our DFT code, r²SCAN single point with band energies, 2 runs (31 atoms, 30 k-points): 7 s (bands at 29 k-points) and 16 s (bands at 129 k-points) on 16 vCPUs (AMD EPYC).", "Our DFT code, HSE06 single point with band energies (31 atoms, 24 k-points, bands at 1 k-point): 2.2 min on 16 vCPUs (Intel Xeon).", "Our DFT code, r²SCAN single point with band energies (31 atoms, 72 k-points, bands at 4 k-points): 10 s on 16 vCPUs (Intel Xeon).", "Our DFT code, r²SCAN DFPT Γ-point phonons, permittivity and Born charges with their ground state (31 atoms, 30 k-points, further k-points of its own for the field's response): 81 s on 16 vCPUs (Intel Xeon).", "pydefect, finite-size charge corrections, 16 runs: 2 to 3 s each on 4 vCPUs (AMD EPYC), summing to 35 s.", "Its runs, timed or not, include those on the perfect crystal, and any on an element, but not those behind its hull of competing phases."]}}